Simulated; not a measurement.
{"formula": "MnNi3", "space_group": "Pm-3m", "property": "optical response and colour of a metal", "method": {"name": "r²SCAN", "program": "dft", "known_error": "In our tests on 21 metals, its reflectance near 633 nm missed the measured one by 4 percentage points in the median, but by 19 to 28 in copper, TiN and AuAl₂, and in an earlier test by 38 in VN."}, "notes": ["The spectrum is that of independent particles, without local fields or spin–orbit coupling. The free electrons' damping isn't calculated, but taken as 0.1 eV. The transitions between bands are smeared by 0.1 eV, and their lifetimes, which would smooth peaks and dips, are left out.", "A reflectance is a flat surface's at normal incidence, and the colour is that of its mirror reflection in daylight. They and ε are means over polarisations. The film is free-standing and has that mean ε, and the sunlight is AM1.5G. The sphere is far smaller than the wavelength, and a value for a range is a mean over photon energy. The dip is the lowest clear local minimum from 390 to 750 nm, and its place is only rough.", "These are the figures of the magnetic order that is given, and can change much with that order. The plasma energy and colour can be far off if the moments are false.", "The lowest plasmon is taken as the first energy at which ε₁ rises through zero with an ε₂ under 2, or under 5 if that zero is sharp. The strongest peak of energy loss can lie far higher.", "The remaining notes are on the crystal's structure and ground state.", "r²SCAN can give a metal moments that are too large, or that the real one lacks, and can choose the wrong order."], "values": {"unscreened_plasma_energy_of_free_electrons_eV": 5.89, "lowest_plasmon_eV": 7.74, "interband_onset_eV": null, "reflectance_percent": {"450 nm": 58, "550 nm": 64, "633 nm": 53, "650 nm": 50}, "permittivity_at_633_nm": {"ε1": 14, "ε2": 25}, "dip_in_reflectance": {"wavelength_nm": 700, "reflectance_percent": 46}, "interband_ε2": {"0.5 eV": 11, "0.75 eV": 36, "1 eV": 24, "1.25 eV": 29, "1.5 eV": 22, "2 eV": 29, "3 eV": 22, "5 eV": 6.5}, "colour_CIELAB": {"L*": 83, "a*": -6, "b*": 2, "C*": 7}, "sunlight_absorbed_by_an_opaque_piece_percent": 38, "daylight_through_a_10_nm_film_percent": 13, "absorption_of_a_small_sphere_in_water_um2_per_um3": {"400 to 700 nm": 10, "700 to 1350 nm": 5.9}, "mean_interband_ε2_from_800_to_2500_nm": 27}, "structure": {"cell": {"a": 3.549}, "sites": [["Mn", "1a", 0, 0, 0], ["Ni", "3c", 0, 0.5, 0.5]], "relaxed_in": "r²SCAN", "starting_structure": "a measured one from the Crystallography Open Database"}, "ground_state": {"method": "r²SCAN", "program": "dft", "energy_above_hull_meV_per_atom": 0, "magnetic_order": "ferromagnetic"}, "notes_on_the_results": {"notes": ["The mean ε₁ first rises through zero at 1.66 eV, but with an ε₂ of 17 that is too damped to count as a plasmon. The lowest zero that is sharp, or has little loss, is the plasmon at 7.74 eV.", "Up to 8 eV, the mean ε₂ of the transitions between bands has local peaks of 35 at 0.8 eV, 30 at 1.3 eV, 36 at 2.2 eV and 8.1 at 5.2 eV. It is already over 1 at 0.3 eV, the lowest energy that is looked at, so no onset is given. A clear window, in which it stays under 1 just above the plasmon, is looked for only where the plasmon lies under 5 eV.", "Between 0.5 and 5 eV, a small sphere of it in water absorbs with its most prominent peak at 4.81 eV, where its cross-section for each volume is 97 μm² per μm³ and ε is −2.9 + 5.2i. The sphere's plasmon needs ε₁ near −3.5 and a small ε₂."]}, "run_times": {"this_property": ["r²SCAN single point with independent-particle optics (4 atoms, 4,394 k-points, 36 empty bands, spin-polarised): 8.2 min on 4 vCPUs (Intel Xeon)."]}}